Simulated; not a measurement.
{"formula": "Mo2N", "space_group": "I4_1/amd", "property": "relaxed structure and ground state", "method": {"name": "LDA", "program": "dft", "in_general": "The crystal is relaxed with density functional theory in a plane-wave PAW code, using LDA, the local density approximation, with spin. DFT starts from a learned potential's guess (PET-MAD or PET-OMat) where that lies near the starting structure, and from the starting structure too where the guess goes far. A few collinear magnetic orders are tried wherever a moment survives, and the relaxation keeps the starting symmetry unless such an order lowers it. All this is at 0 K, for perfectly ordered crystals, without zero-point energy, spin–orbit coupling, a Hubbard U or long-range dispersion forces.", "caveats": ["Its PAW files were made for PBE, and in tests two programs' LDA formation energies typically differed by 0.01 eV per atom, and by 0.02 in oxides."]}, "structure": {"origin_choice": 2, "cell": {"a": 4.19, "c": 7.912}, "sites": [["Mo", "8e", 0, 0.25, 0.1356], ["N", "4a", 0, 0.75, 0.125]], "relaxed_in": "LDA", "starting_structure": "a measured one from the Crystallography Open Database", "before_relaxation": {"space_group": "I4_1/amd", "origin_choice": 2, "cell": {"a": 4.2, "c": 8}, "sites": [["Mo", "8e", 0, 0.25, 0.133], ["N", "4a", 0, 0.75, 0.125]]}}, "values": {"volume_Å3_per_atom": 11.58, "density_g_per_cm3": 9.84, "formation_energy_eV_per_atom": -0.551, "band_gap_eV": 0.0, "magnetic_order": "none"}, "measured": ["Measured at an unlisted temperature: a = 4.200 Å and c = 8.000 Å (Monatshefte für Chemie 101, 127, 1970; COD 1541975). The relaxed volume is 1.6% smaller. In the measured cell, the relaxed fractional coordinates put every atom within 0.03 Å of its measured place."], "notes_on_the_results": {"notes": ["Relaxed Mo₂N: space group I4_1/amd, 6 atoms in the primitive cell, 11.58 Å³ per atom, 9.84 g/cm³", "Neighbours: Mo has 3 N (1 at 2.06 and 2 at 2.10 Å) and 12 Mo at 2.77 to 3.00 Å. N has 6 Mo (2 at 2.06 and 4 at 2.10 Å) [NMo₆ octahedron].", "Formation energy: −0.551 eV per atom, from bcc Mo (space group Im-3m) and N₂ molecules.", "Magnetism: no moments. No lower state came from starting with parallel spins.", "Band gap (LDA): none, so it is a metal. The density of states at the Fermi level, averaged over about 0.1 eV, is 0.74 per eV per atom."]}, "run_times": {"this_calculation": ["LDA single point, 5 runs (6 atoms): from 3 s (128 k-points, spin-polarised) to 4 s (432 k-points, spin-polarised, light settings) on 4 vCPUs (AMD EPYC), summing to 18 s.", "LDA relaxation, 2 runs (6 atoms, 7 steps): 6 s (600 k-points) and 8 s (12×12×12 k-mesh) on 4 vCPUs (AMD EPYC).", "LDA single point with band energies (6 atoms, 800 k-points, bands at 301 k-points): 6 s on 4 vCPUs (AMD EPYC).", "Together these used 2.5 vCPU-minutes."]}}